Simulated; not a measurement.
{"formula": "Nb2SiTe4", "space_group": "P-1", "property": "orbital make-up of the electronic states", "method": {"name": "r²SCAN+rVV10, with Löwdin's projections of the states", "program": "our DFT code", "known_error": "In our tests on 61 crystals, our DFT code and VASP agreed within 0.05 eV on a centre and 1 point on a share nine times in ten, but another choice of orbitals often changes a share by 10 to 60% of itself, and typically moves a centre by 0.1 eV, or by 0.3 for an early metal's d and 0.7 for a metal's p."}, "notes": ["Our DFT code projects the states on free atoms' orbitals, made orthogonal by Löwdin's method, and our own script averages over energy, so counts and shares are approximate.", "A shell's centre is the mean energy of the middle 80% of its filled states, over all its element's atoms, and its marks are the means around their 10% and 90% points. Its count includes its share of the bonds, so a formally empty shell has one too.", "Energies are from the valence-band top, and states are counted down to −17 eV. A shell may have gaps between its marks, so its centre is a mean and needn't be a level. Weight in a distant band can pull a mark far out, and the centre too.", "The shares of the highest filled and the lowest empty state are means over any states that are degenerate with them. Those within 0.3 eV can differ, since a flatter band nearby can outweigh that state.", "The rest of the states lies in shells that aren't named, such as most elements' outer s, or in no orbital, as between the atoms. Most metals' empty p shells aren't projected on, so their neighbours' counts and shares take in part of that weight.", "These states are calculated without spin–orbit coupling, which would split Te 5p."], "caution": "The crystal's structure or ground state is in some doubt; see the notes after the results.", "structure": {"cell": {"a": 6.359, "b": 7.52, "c": 7.925, "alpha": 74.66, "beta": 89.99, "gamma": 82.35}, "sites": [["Nb", "2i", 0.1032, 1.0003, 0.3378], ["Nb", "2i", 0.3966, -0.0004, 0.838], ["Si", "1a", 0, 0, 0], ["Si", "1f", 0.5, 0, 0.5], ["Te", "2i", 0.1829, 0.2614, 0.543], ["Te", "2i", 0.2345, 0.2619, 0.0421], ["Te", "2i", 0.2653, 0.7382, 0.6733], ["Te", "2i", 0.3176, 0.7382, 0.1748]], "relaxed_in": "r²SCAN+rVV10", "starting_structure": "a calculated one from the Materials Project"}, "values": {"filled_shells": {"Nb 4d": {"electrons_per_atom": 4.4, "centre_eV": -2.63, "lower_mark_eV": -7.3, "upper_mark_eV": -0.8}, "Si 3p": {"electrons_per_atom": 2.7, "centre_eV": null, "lower_mark_eV": null, "upper_mark_eV": -1.9}, "Te 5s": {"electrons_per_atom": 1.8, "centre_eV": -11.55, "lower_mark_eV": -12.9, "upper_mark_eV": -6.1}, "Te 5p": {"electrons_per_atom": 4.1, "centre_eV": -3.31, "lower_mark_eV": -5.8, "upper_mark_eV": -1.5}}, "shares_within_0.3_eV_of_the_valence_band_top_percent": {"Nb 4d": 73, "Te 5p": 18, "Te 5s": 4, "Si 3p": 2, "the rest": 3}, "shares_within_0.3_eV_of_the_conduction_band_bottom_percent": {"Nb 4d": 55, "Te 5p": 31, "Si 3p": 6, "Te 5s": 1, "the rest": 8}, "shares_of_the_highest_filled_state_percent": {"Nb 4d": 77, "Te 5p": 13, "Te 5s": 5, "Si 3p": 1, "the rest": 4}, "shares_of_the_lowest_empty_state_percent": {"Nb 4d": 55, "Te 5p": 29, "Si 3p": 7, "Te 5s": 2, "the rest": 8}}, "ground_state": {"method": "r²SCAN+rVV10", "program": "our DFT code", "energy_above_hull_meV_per_atom": 0, "magnetic_order": "none"}, "notes_on_the_results": {"notes": ["Part of Si 3p lies far down, among the s bands, which pull its lower mark down to −11.3 eV, and can pull its centre too, which comes out at −4.60 eV, so neither is given as a value.", "The remaining notes are on the crystal's structure and ground state.", "In r²SCAN+rVV10, a gap as narrow as this crystal's is often half the real one, or less."]}, "run_times": {"this_property": ["Our DFT code, r²SCAN+rVV10 single point with density of states (14 atoms, 80 k-points, 576-point k-mesh for the density of states): 70 s on 16 vCPUs (AMD EPYC)."]}}